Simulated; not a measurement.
{"material": "amorphous Tm₀.₉Ti₀.₁O₁.₅₅ on 4H-SiC", "family": "amorphous insulators on GaN and silicon carbide", "design": {"channel": "4H-SiC", "host": "Tm", "guest": "Ti", "share": 0.1, "nitrogen": 0}, "what": "band alignment of amorphous Tm₀.₉Ti₀.₁O₁.₅₅ on 4H-SiC(0001)", "method": "The line-up is the mean of 10 stacks in r²SCAN, and the insulator's edges are the median of 6 vibrating cells in dielectric-dependent PBE0. All were quenched with the learned potential PET-MAD. The channel's edges are HSE06's, with spin–orbit coupling. The code is our DFT code, but for the channel's lattice and spin–orbit shift and the permittivity, which are VASP's. The interfaces are abrupt, with no interlayer. A stack has a gap if r²SCAN gives it over 0.3 eV at its one k-point. The others are averaged in, and the barriers are unsound if they are the majority. The optical permittivity is from r²SCAN in VASP.", "check_against_measurements": {"summary": "Barriers for holes were compared with 18 photoemission values from three groups, mostly of simple oxides on GaN. A change of insulator within one group's values was 0.63 eV off, against 1.03 eV for predicting no change, but among the metal oxides alone it was hardly better than predicting no change. Barriers for electrons failed the same check (1.6 eV off, no better than no change), and oxynitrides, the interface's own dipole and the other properties are unchecked.", "properties": {"barrier for holes": {"bar": "missed, with an error in a change of 0.63 eV, where 0.5 was allowed and predicting no change gives 1.03", "least_change_taken_as_resolved": "0.65 eV"}}, "failed": {"barrier for electrons": "an error in a change of 1.63 eV, against a bar of 0.50 and 1.60 for predicting no change"}}, "known_limit": "Against 12 measured cases on GaN and SiC, ten of this method's conduction edges were within about 0.8 eV, as often high as low. MgO's was about 3 eV too low, and that of an oxide of Al and Ti 1.5 eV too high. So a change in the barrier for electrons between insulators was no better than predicting none. Where our DFT code holds a lanthanide's 4f shell in the core, it uses pslibrary's PAW files with an added f projector. That projector was set by agreement with VASP, so a repeat in VASP isn't wholly independent.", "caveats": ["The learned potential treated Tm as Lu. DFT has Tm with its 4f shell in the core, so the edges leave out any 4f levels.", "By our own rule, a cell is partly crystallised if its cations' strongest Bragg peak is over half a perfect crystal's. Glassy ones have 0.15 to 0.4 of it, and some lie between.", "The hybrid's gaps of these glasses can miss those of real films by about 2 eV either way. Silica's is 9.9 eV against a measured 8.9 (Afanas'ev and Stesmans, 2000), and MgO's barriers on GaN are 2.3 eV for holes and 0.1 for electrons, against a measured 1.2 and 2.8 (Supardan and colleagues, 2019)."], "percent_of_stacks_with_a_gap": 100.0, "channel_gap_ev": 3.137, "values": {"electron_barrier_ev": 0.196, "hole_barrier_ev": 2.33, "insulator_gap_ev": 5.663, "density_g_cm3": 8.65, "optical_permittivity": 3.911}, "standard_errors_of_sampling": {"electron_barrier_ev": 0.115, "hole_barrier_ev": 0.091, "insulator_gap_ev": 0.074, "density_g_cm3": 0.041, "optical_permittivity": 0.013}, "partly_crystallised_but_counted_with_the_rest": {"stacks": "2 of 10", "cells_of_the_glass": "1 of 6"}, "definitions": "The barrier for holes is the channel's valence edge less the insulator's, and that for electrons is the insulator's conduction edge less the channel's. By our own rule, the glass's valence edge passes over one filled level for every 20 anions, which in oxides usually puts it 0.2 to 0.7 eV under the highest, and with nitrogen can put it further. Its conduction edge passes over up to as many empty levels that are spread over fewer than ten atoms.", "run_times": ["r²SCAN and HSE06 on the channel's crystal in our DFT code (8 atoms): 8 s on 16 vCPUs (Intel Xeon).", "melt, quench and vibrations of the glass with PET-MAD, 6 runs (102 atoms): 2,441 to 3,265 s each on 4 vCPUs (AMD EPYC).", "r²SCAN relaxation of the glass in our DFT code, 6 runs (102 atoms): 135 to 993 s each on 16 vCPUs (AMD EPYC, Intel Xeon).", "levels of the glass in our DFT code, once with HSE06 and twice with dielectric-dependent PBE0, 6 runs (102 atoms): 240 to 572 s each on 16 vCPUs (AMD EPYC, Intel Xeon).", "melt and quench of the insulator on the channel with PET-MAD, 10 runs (272 atoms): 594 to 1,373 s each on 16 vCPUs (AMD EPYC, Intel Xeon).", "r²SCAN relaxation of the stack in our DFT code, 10 runs (368 atoms): 253 to 580 s each on 16 vCPUs (Intel Xeon)."]}